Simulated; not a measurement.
{"formula": "C6H6ClN", "space_group": "P2_1/c", "property": "relaxed structure and formation energy", "method": {"name": "r²SCAN+rVV10", "program": "dft", "known_error": "On molecular and organic crystals with hydrogen in our tests, none with a Hubbard U, it put 14 formation energies 0.1 eV per atom below their measured enthalpies, and made volumes 5% too small, on average. Its competing phases and elements may have used any of our builds. Put on one zero, their energies agreed within 0.13 meV per atom in nine of ten, but about one magnetic run in fifty ended in another state."}, "notes": ["The hull is built from a list of measured and predicted phases of these elements, in the same method. Most of those were relaxed by a learned potential and then loosely by DFT, which in a few left the potential's cell as it was.", "The formation energy leaves out zero-point energy, which matters with so much hydrogen.", "The cohesive energy is relative to free atoms, and not to free molecules.", "An organic compound can lie far above the hull and still keep, since its bonds change only over high barriers.", "The groups are judged by their atoms' distances, and leave out bonds to metals.", "A label such as C1 counts that element's sites, in the structure's order.", "The formation energy is relative to graphite, H₂ molecules, N₂ molecules and Cl₂ molecules.", "In a crystal of molecules, the gap in r²SCAN+rVV10 was typically 35 to 45% narrower than by G₀W₀ in our tests."], "structure": {"cell": {"a": 6.49, "b": 9.902, "c": 8.871, "beta": 93.55}, "sites": [["C", "4e", 0.0136, 0.1706, 0.0667], ["C", "4e", 0.057, 0.0312, 0.2859], ["C", "4e", 0.1412, 0.119, 0.1842], ["C", "4e", 0.1514, 0.499, 0.235], ["C", "4e", 0.1931, 0.632, 0.4454], ["C", "4e", 0.3359, 0.6828, 0.5709], ["H", "4e", 0.0738, 0.2379, -0.0165], ["H", "4e", 0.1515, 0.5132, 0.878], ["H", "4e", 0.2223, 0.0701, 0.6584], ["H", "4e", 0.2547, 0.7204, 0.666], ["H", "4e", 0.3039, 0.1449, 0.1949], ["H", "4e", 0.4509, 0.6071, 0.6064], ["N", "4e", 0.2754, 0.5478, 0.3473], ["Cl", "4e", 0.4802, 0.6733, 1.0047]], "relaxed_in": "r²SCAN+rVV10", "before_relaxation": {"source": "a measured one from the Crystallography Open Database", "space_group": "P2_1/c", "cell": {"a": 6.521, "b": 10.247, "c": 9.144, "beta": 94.18}, "sites": [["C", "4e", 0.0111, 0.1687, 0.0709], ["C", "4e", 0.0558, 0.0328, 0.2818], ["C", "4e", 0.1388, 0.1171, 0.1841], ["C", "4e", 0.1515, 0.503, 0.238], ["C", "4e", 0.1951, 0.6334, 0.4406], ["C", "4e", 0.3395, 0.6853, 0.5619], ["H", "4e", 0.0637, 0.2272, 0.0022], ["H", "4e", 0.1392, 0.504, 0.8609], ["H", "4e", 0.2074, 0.0553, 0.6706], ["H", "4e", 0.2612, 0.7108, 0.6461], ["H", "4e", 0.2806, 0.1393, 0.1944], ["H", "4e", 0.4389, 0.6166, 0.5951], ["N", "4e", 0.2775, 0.5517, 0.3466], ["Cl", "4e", 0.4759, 0.6748, 0.9976]]}}, "values": {"formation_energy_eV_per_atom": -0.065, "energy_above_hull_meV_per_atom": 283, "cohesive_energy_eV_per_atom": 4.81, "band_gap_eV": 3.98, "gap_is_direct": false, "least_direct_gap_eV": 4.0, "density_g_per_cm3": 1.49, "volume_Å3_per_atom": 10.16, "magnetic_order": "none", "covalent_groups_of_non_metals_per_formula_unit": {"C6H6ClN": 1}, "dimensions_of_bonding": 0, "is_polar": false, "nearest_neighbours_Å": {"C–H": 1.08, "C–N": 1.33, "C–Cl": 1.82}, "neighbours": {"C1, C2 and C3": "1 H at 1.08 Å and 2 C at 1.39 Å (C–C–C 118 to 119°)", "C4": "1 H at 1.09 Å, 1 N at 1.33 Å and 1 C at 1.39 Å (N–C–C 124°)", "C5": "1 N at 1.34 Å and 2 C at 1.39 and 1.49 Å", "C6": "2 H at 1.09 Å (112° apart), 1 C at 1.49 Å and 1 Cl at 1.82 Å (C–C–Cl 109°)", "H1, H2, H3, H4, H5 and H6": "1 C at 1.08 to 1.09 Å", "N": "2 C at 1.33 and 1.34 Å (118° apart)", "Cl": "1 C at 1.82 Å"}, "lowest_mixture_of_other_formulas": [{"formula": "NH4Cl", "space_group": "P-43m", "share_of_atoms": 0.429, "formation_energy_eV_per_atom": -0.706, "structure_is_from": "the Materials Project"}, {"formula": "C", "share_of_atoms": 0.393}, {"formula": "CH4", "space_group": "I-43m", "share_of_atoms": 0.179, "formation_energy_eV_per_atom": -0.258, "structure_is_from": "the Materials Project"}], "energy_above_that_mixture_meV_per_atom": 283}, "measured": ["Measured at 200 K: a = 6.521 Å, b = 10.247 Å, c = 9.144 Å and β = 94.18° (Hosten and Betz, Zeitschrift für Kristallographie - New Crystal Structures, 2021; COD 8104941). The relaxed volume is 6.6% smaller. In the measured cell, the relaxed fractional coordinates put every atom but H within 0.10 Å of its measured place, and every H within 0.22 Å. A measured place of H is often rough, above all where it was found with X-rays, which hardly see H and put it too near the atom that it is bonded to.", "Measured: volume 10.88 Å³/atom (200 K, diffraction)."], "notes_on_the_results": {"notes": ["DFT reaches this structure both by itself and after a learned potential has taken the relaxation's first steps. No distortion of lower symmetry was looked for, except any that an order of spins or orbitals brings, so the crystal may be unstable against one.", "Its volume ends 7% smaller than in the measured structure from which it began. The calculation leaves out thermal and zero-point expansion.", "The strongest bonds, judged by their lengths, form separate C₆H₆NCl groups, and the shortest contact between those is H–N at 2.36 Å. Between atoms other than H it is C–C at 3.30 Å.", "Another structure of this formula, a measured one (COD 1520159) in space group Pnma, made of separate C₆H₆NCl molecules whose atoms are bonded differently, lies 31 meV per atom below the crystal. That structure has a formation energy of −0.097 eV per atom and 9.7 Å³ per atom, and is listed with 56 atoms in its primitive cell. On its own mesh of k-points, that structure's gap is 2.8 eV in r²SCAN+rVV10.", "No moments survive from a start with parallel spins.", "The band gap is indirect, from the zone-boundary point k = (0.5, 0, 0) to a point near k = (0.32, 0.41, 0.37). The least direct gap lies at a point near k = (0.5, 0.29, −0.08). Here k is in the reciprocal axes of the conventional cell."]}, "run_times": {"relaxation_and_ground_state": ["The learned potential PET-MAD, first guess at the structure, which DFT may not use (56 atoms): 19 s on 4 vCPUs (Intel Xeon).", "r²SCAN+rVV10 single point, 2 runs (56 atoms, spin-polarised): 7 s (16 k-points) and 7 s (20 k-points) on 16 vCPUs (AMD EPYC).", "r²SCAN+rVV10 relaxation, 5 runs (56 atoms): from 6 s (20 k-points, 2 steps) to 22 s (12 k-points, 8 steps) on 16 vCPUs, summing to 87 s.", "r²SCAN+rVV10 single point with band energies, 3 runs (56 atoms, 20 k-points): from 8 s (bands at 44 k-points) to 67 s (bands at 68 k-points) on 16 vCPUs, summing to 86 s.", "Together these used 51 vCPU-minutes."]}}